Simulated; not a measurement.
{"film": "amorphous SiO₂", "guest": "Al", "method": "Plane-wave PAW DFT in our DFT code, at Γ, in fixed periodic cells with one added atom of the guest. Many starts were proposed by a learned potential, and r²SCAN found every structure here, with a cutoff of 330 eV, coarse grids and a held total spin. Energies are single points at those structures, with a free spin and the program's search for lower electronic states, in r²SCAN, r²SCAN+rVV10 and PBEsol at 570 eV, and in HSE06 and DD-PBE0 at 510 eV. (The cutoffs are smooth, and the program's warnings quote their upper ends, 10% higher.) Another method may prefer another site, spin or path than r²SCAN's. DD-PBE0 is PBE0 with 1/ε∞ of exact exchange, here 0.47. A full shell with a wide gap was tested for a magnetic state only in r²SCAN. There is no spin–orbit coupling, and no thermal or zero-point term. A cell's highest filled and lowest empty Kohn–Sham levels are given where they lie at the guest, shifted for its images, which can put them outside the gap.", "cells": "The film is modelled by 6 periodic cells, with no surface, which were chosen from 12 for a low energy, a wide gap and few dangling bonds. First the learned potential PET-MAD-S 1.6 quenched them from the melt at a median rate of about 80 K/ps, with springs to keep hot anions from pairing. r²SCAN, in an earlier build of our DFT code, then aged each by keeping whichever of over 100 local disturbances lowered it, and r²SCAN+rVV10 relaxed it to zero stress. This record uses 4 of them.", "check_against_measurements": "We found no measured energy of solution or charge level to check these against. Ten ions' bonds in silica, two silicate glasses and As₂Se₃ were a mean of 3.7% from those in X-ray absorption, and mostly too long, which missed our mark of 3%. The measured ions have compensating charges nearby, which these lack, and six are in a glass of another composition.", "known_errors": "Cells scatter by a median 0.14 eV, and in 10 trials another seed's first search moved the stablest energy by a mean of 0.15 eV (each about 6% of a typical one), and at worst by 0.65 eV. In cells four times as large, 9 energies at charge +1 moved by a mean of 0.02 eV (about 1%), 16 at +2 by 0.10 eV (2%), and 10 at higher charges by 0.25 eV (5%), and at worst by 0.53 eV. About a tenth of charged sites have a potential that is centred away from the guest, and can be further off. VASP's r²SCAN, at the same structures, differed from 21 energies of solution by a mean of 0.04 eV (1.5%). A search twice as hard found a site over 0.1 eV lower for 16 of 81 charges, and ended that much higher for 3. Real films have rarer and deeper sites, and other defects, than a few small cells do, and their density may differ.", "film_alone": {"atoms_in_a_cell": {"O": 72, "Si": 36}, "density_g_per_cm3": 2.24, "r²SCAN_permittivity_at_Γ_as_a_median_of_three_cells": {"static": 3.82, "optical": 2.14}, "gap_at_Γ_eV": {"r²SCAN": 6.39, "r²SCAN+rVV10": 6.27, "PBEsol": 5.66, "HSE06": 7.5, "DD-PBE0": 10.58}}, "definitions": "An energy of solution is that of moving one atom from its own crystal (fcc Al, relaxed in each semilocal method on a dense mesh), or from the vacuum, to the lowest site found in a cell. Any electrons go to or from the middle of that method's gap. A real contact sets another Fermi level, and each eV higher adds the charge × 1 eV, so a negative energy needn't mean that the metal dissolves. A charge is the whole cell's, and needn't be the guest's oxidation state. Its images are corrected by Kumagai and Oba's scheme. Charges from 0 to +3 were tried. A learned potential relaxed over 100 starts in a cell, in its voids and its bonds, and at each charge r²SCAN relaxed the lowest few and some others. In cell 4 r²SCAN also started from low sites found there for Sr. The guest replaces no atom, so a slow reaction with the film could end lower. A charge has values only if r²SCAN leaves no loose electron, hole or spin in the film in at least half of the cells, though the film's own bonds may take up or give a pair of electrons. A level under 0 or over the gap lies in a band. Two of the film's atoms count as bonded up to 0.33 Å over their covalent radii's sum, unless both are Si, Ge, B or P and they share two or more N, O or C neighbours. A bond is listed as broken or made only if their distance also changes by over 0.5 Å, and a metal's contacts with metals, Si or Ge aren't listed.", "stablest_charge_at_mid-gap": {"r²SCAN": "+1", "r²SCAN+rVV10": "+1", "PBEsol": "+1", "HSE06": "+1", "DD-PBE0": "+1"}, "its_mean_energy_of_solution_eV": {"from_its_crystal": {"r²SCAN": 0.61, "r²SCAN+rVV10": 0.49, "PBEsol": 0.74}, "from_the_free_atom": {"r²SCAN": -2.97, "r²SCAN+rVV10": -3.24, "PBEsol": -3.07, "HSE06": -3.02, "DD-PBE0": -3.33}}, "references'_moments_μB": {"the_free_atom": 1.0}, "mean_charge_levels_over_the_valence_edge_eV": {"r²SCAN": {"+3/+1": 1.62, "+1/0": 4.11}, "r²SCAN+rVV10": {"+3/+1": 1.62, "+1/0": 4.09}, "PBEsol": {"+3/+1": 1.35, "+1/0": 3.9}, "HSE06": {"+3/+1": 2.44, "+1/0": 5.02}, "DD-PBE0": {"+3/+1": 4.33, "+1/0": 6.85}}, "methods_agree_on": {"the_stablest_charge": true, "the_sign_from_its_crystal": true, "the_sign_from_the_free_atom": true}, "by_charge": {"0": {"mean_from_its_crystal_eV": {"r²SCAN": 1.53, "r²SCAN+rVV10": 1.46, "PBEsol": 1.81}, "mean_from_the_free_atom_eV": {"r²SCAN": -2.06, "r²SCAN+rVV10": -2.28, "PBEsol": -2.0, "HSE06": -1.76, "DD-PBE0": -1.77}, "r²SCAN_lowest_sites": {"cell 1": {"from_its_crystal_eV": 1.79, "the_same_in_VASP_6.6.1_eV": 1.74, "film's_bonds_changed": {"broken": {"Si–O": 2}}, "neighbours_Å": "O 1.70, O 1.71, O 1.82, O 1.83", "guest's_Bader_charge_e": 2.6, "cell's_moment_μB": 1.0, "guest's_Hirshfeld_moment_μB": 0.02, "highest_filled_level": {"over_the_film's_valence_edge_eV": 4.37, "share_on_the_guest": 0.0}, "atoms_within_3.6_Å_of_the_guest_xyz": "O -1.39 0.15 -0.98; O 1.40 0.54 -0.83; O 0.02 0.62 1.72; O -0.13 -1.61 0.86; Si -0.40 -0.98 2.63; Si -1.63 0.30 -2.55; Si 0.90 1.77 2.51; Si -0.19 -3.18 0.37; Si 2.43 0.59 -2.05; O -1.06 -3.16 -0.99; O -0.69 -0.70 -3.43"}, "cell 2": {"from_its_crystal_eV": 0.91, "film's_bonds_changed": {"broken": {"Si–O": 2}}, "neighbours_Å": "O 1.71, O 1.74, O 2.00, Si 2.47", "guest's_Bader_charge_e": 2.42, "cell's_moment_μB": 1.0, "guest's_Hirshfeld_moment_μB": 0.13, "highest_filled_level": {"over_the_film's_valence_edge_eV": 3.84, "share_on_the_guest": 0.15}, "lowest_empty_level": {"over_the_film's_valence_edge_eV": 5.87, "share_on_the_guest": 0.15}, "atoms_within_3.6_Å_of_the_guest_xyz": "O 0.74 -1.17 1.00; O -0.55 1.43 0.82; O -1.80 -0.72 -0.51; Si 1.33 -0.11 -2.08; Si -1.86 2.30 0.54; Si -2.65 0.38 -1.55; Si 1.88 -1.30 2.10; O -2.44 1.84 -0.93; Si -2.57 -2.10 0.07; O 2.64 0.16 2.25; O 2.57 0.98 -2.13; O 0.51 0.09 -3.51; O -1.71 -2.92 1.16"}, "cell 3": {"from_its_crystal_eV": 1.76, "film's_bonds_changed": {"broken": {"Si–O": 2}}, "neighbours_Å": "O 1.72, O 1.73, O 1.84, O 1.85", "guest's_Bader_charge_e": 2.59, "cell's_moment_μB": 1.0, "guest's_Hirshfeld_moment_μB": 0.02, "highest_filled_level": {"over_the_film's_valence_edge_eV": 4.3, "share_on_the_guest": 0.0}, "lowest_empty_level": {"over_the_film's_valence_edge_eV": 6.34, "share_on_the_guest": 0.01}, "atoms_within_3.6_Å_of_the_guest_xyz": "O -1.50 -0.84 0.03; O 1.09 -0.58 -1.21; O 0.31 0.22 1.80; O 0.37 1.81 0.10; Si 1.22 1.87 1.75; Si 1.92 -1.95 -1.26; Si -2.23 -1.73 1.15; Si 0.63 2.77 -1.20; O 1.58 -2.65 0.16; Si -0.69 -0.12 3.09; O -0.78 2.64 -1.95; O -1.88 -1.08 2.61; O 1.88 2.15 -2.00"}, "cell 4": {"from_its_crystal_eV": 1.64, "film's_bonds_changed": {"broken": {"Si–O": 2}}, "neighbours_Å": "O 1.70, O 1.71, Si 2.45", "guest's_Bader_charge_e": 2.33, "cell's_moment_μB": 1.0, "guest's_Hirshfeld_moment_μB": 0.14, "highest_filled_level": {"over_the_film's_valence_edge_eV": 3.31, "share_on_the_guest": 0.17}, "lowest_empty_level": {"over_the_film's_valence_edge_eV": 5.39, "share_on_the_guest": 0.18}, "atoms_within_3.6_Å_of_the_guest_xyz": "O 1.14 0.33 1.22; O -0.01 0.74 -1.54; Si -1.85 -1.28 0.98; Si -0.68 0.35 -2.95; Si 1.16 0.26 2.83; O -2.10 1.46 1.86; O -3.25 -0.45 0.56; O -0.57 -1.25 -3.12; O 3.13 -0.17 -1.44; O 0.24 -3.35 -0.82; O -0.34 0.32 3.46; O -2.00 -2.83 0.49"}}}, "+1": {"mean_from_its_crystal_eV": {"r²SCAN": 0.61, "r²SCAN+rVV10": 0.49, "PBEsol": 0.74}, "mean_from_the_free_atom_eV": {"r²SCAN": -2.97, "r²SCAN+rVV10": -3.24, "PBEsol": -3.07, "HSE06": -3.02, "DD-PBE0": -3.33}, "r²SCAN_lowest_sites": {"cell 1": {"from_its_crystal_eV": 0.53, "the_same_in_VASP_6.6.1_eV": 0.51, "charge_correction_in_that_eV": 0.43, "film's_bonds_changed": {"broken": {"Si–O": 1}}, "neighbours_Å": "O 1.66, O 1.78, O 1.81, O 1.88", "guest's_Bader_charge_e": 2.6, "cell's_moment_μB": 0, "highest_filled_level": {"over_the_film's_valence_edge_eV": 0.77, "share_on_the_guest": 0.01}, "atoms_within_3.6_Å_of_the_guest_xyz": "O -1.55 -0.27 -0.53; O 0.41 0.83 1.52; O 1.07 1.22 -0.82; O 0.90 -1.65 -0.08; Si 2.07 1.57 0.79; O 2.78 0.05 0.66; Si 2.66 -1.40 0.00; Si -3.15 -0.45 -0.58; Si 0.38 -3.05 -0.99; Si 1.48 1.62 -2.40; O 0.74 0.46 -3.23; Si 0.18 1.16 3.15; O -1.89 -1.80 2.44"}, "cell 2": {"from_its_crystal_eV": 0.35, "charge_correction_in_that_eV": 0.43, "film's_bonds_changed": {"broken": {"Si–O": 2}}, "neighbours_Å": "O 1.69, O 1.70, O 1.91, Si 2.53", "guest's_Bader_charge_e": 2.52, "cell's_moment_μB": 0, "lowest_empty_level": {"over_the_film's_valence_edge_eV": 3.75, "share_on_the_guest": 0.06}, "atoms_within_3.6_Å_of_the_guest_xyz": "O 0.96 -1.18 0.74; O -0.47 1.47 0.73; O -1.66 -0.71 -0.60; Si 1.23 0.38 -2.18; Si -1.80 2.34 0.45; Si -2.54 0.38 -1.65; Si 2.02 -1.31 1.93; O -2.34 1.83 -1.03; Si -2.47 -2.10 -0.01; O -1.59 -2.89 1.08; O 2.75 0.15 2.11"}, "cell 3": {"from_its_crystal_eV": 0.9, "charge_correction_in_that_eV": 0.43, "film's_bonds_changed": {"broken": {"Si–O": 2}}, "neighbours_Å": "O 1.69, O 1.70, O 1.93, O 1.94", "guest's_Bader_charge_e": 2.59, "cell's_moment_μB": 0, "atoms_within_3.6_Å_of_the_guest_xyz": "O -1.05 -0.87 0.99; O 1.62 -0.48 -0.15; O -0.78 0.37 -1.72; O 0.02 1.93 -0.15; Si -0.59 2.08 -1.72; Si 2.45 -1.86 -0.03; Si 1.37 2.89 0.30; Si -2.11 -0.42 -2.42; Si -1.67 -1.61 2.29; O -3.03 -0.86 -1.18; O 0.84 0.83 3.17; O 2.53 2.24 -0.58; O 1.94 -2.64 1.30"}, "cell 4": {"from_its_crystal_eV": 0.68, "charge_correction_in_that_eV": 0.44, "film's_bonds_changed": {"broken": {"Si–O": 1}}, "neighbours_Å": "O 1.69, O 1.93, O 1.99, Si 2.47", "guest's_Bader_charge_e": 2.37, "cell's_moment_μB": 0, "highest_filled_level": {"over_the_film's_valence_edge_eV": -0.1, "share_on_the_guest": 0.23}, "atoms_within_3.6_Å_of_the_guest_xyz": "O 0.11 1.62 -0.47; O 1.25 -0.12 1.47; O -1.09 -0.43 1.61; Si 0.16 -1.27 -2.11; Si 0.16 -0.30 2.71; Si 0.32 2.55 -1.77; O 1.71 -1.77 -2.17; Si -2.79 -0.34 1.72; Si 2.83 0.50 1.69; O -2.69 1.39 -1.58; O -3.09 1.10 1.05; O 0.12 -0.32 -3.45; O -0.97 -2.39 -2.46"}}}, "+2": {"mean_from_its_crystal_eV": {"r²SCAN": 2.52, "r²SCAN+rVV10": 2.33, "PBEsol": 2.67}, "mean_from_the_free_atom_eV": {"r²SCAN": -1.06, "r²SCAN+rVV10": -1.41, "PBEsol": -1.14, "HSE06": -1.28, "DD-PBE0": -1.98}, "r²SCAN_lowest_sites": {"cell 1": {"from_its_crystal_eV": 2.54, "the_same_in_VASP_6.6.1_eV": 2.61, "charge_correction_in_that_eV": 1.54, "film's_bonds_changed": {"broken": {"Si–O": 1}, "made": {"Si–O": 1}}, "neighbours_Å": "O 1.72, O 1.99, O 1.99", "guest's_Bader_charge_e": 1.85, "cell's_moment_μB": 1.0, "guest's_Hirshfeld_moment_μB": 0.64, "highest_filled_level": {"over_the_film's_valence_edge_eV": 1.09, "share_on_the_guest": 0.62}, "lowest_empty_level": {"over_the_film's_valence_edge_eV": 3.47, "share_on_the_guest": 0.47}, "atoms_within_3.6_Å_of_the_guest_xyz": "O -0.52 -1.42 -0.81; O 1.98 -0.11 -0.13; O 0.64 -0.50 1.82; Si 2.26 -0.58 1.45; O -1.85 -0.36 2.09; O -0.10 1.83 -2.18; Si -0.55 -0.38 3.03; Si -0.77 -2.86 -1.42; O 1.94 0.26 -2.65; O 0.25 3.30 -0.07; Si 2.98 0.41 -1.43; O -3.39 -0.91 0.10; Si 0.69 1.02 -3.37; O -2.65 -0.45 -2.38"}, "cell 2": {"from_its_crystal_eV": 2.36, "charge_correction_in_that_eV": 1.48, "film's_bonds_changed": {"broken": {"Si–O": 2}, "made": {"Si–O": 1}}, "neighbours_Å": "O 1.67, O 1.67, O 1.87, O 1.90", "guest's_Bader_charge_e": 2.6, "cell's_moment_μB": 1.0, "guest's_Hirshfeld_moment_μB": 0.02, "atoms_within_3.6_Å_of_the_guest_xyz": "O -1.39 -0.86 -0.32; O 1.03 -0.55 1.19; O 0.47 0.59 -1.71; O 0.12 1.89 0.23; Si 0.44 2.23 -1.39; Si 2.54 -0.38 1.71; Si -2.64 -1.70 -0.85; Si 0.57 -0.13 -3.26; Si 0.13 2.96 1.56"}, "cell 3": {"from_its_crystal_eV": 2.74, "charge_correction_in_that_eV": 1.4, "film's_bonds_changed": {"broken": {"Si–O": 2}, "made": {"Si–O": 1}}, "neighbours_Å": "O 1.69, O 1.69, O 1.93, O 2.00, O 2.41", "guest's_Bader_charge_e": 2.6, "cell's_moment_μB": 1.0, "atoms_within_3.6_Å_of_the_guest_xyz": "O -0.31 0.24 1.64; O 0.83 -1.33 -0.62; O 0.06 1.55 -1.14; O -1.87 0.28 -0.66; O 2.19 0.99 -0.20; Si -1.53 1.58 -1.66; Si 1.68 1.72 -1.57; Si -1.59 0.69 2.53; Si 2.22 -2.08 -0.97; Si -3.26 0.04 0.27; O -2.92 0.83 1.60; O 1.83 0.90 -2.92"}, "cell 4": {"from_its_crystal_eV": 2.46, "charge_correction_in_that_eV": 1.66, "film's_bonds_changed": {"broken": {"Si–O": 1}}, "neighbours_Å": "O 1.71, O 1.90, O 1.95, O 1.98, O 2.05", "guest's_Bader_charge_e": 2.61, "cell's_moment_μB": 1.0, "guest's_Hirshfeld_moment_μB": 0.01, "highest_filled_level": {"over_the_film's_valence_edge_eV": -0.04, "share_on_the_guest": 0.0}, "lowest_empty_level": {"over_the_film's_valence_edge_eV": 2.71, "share_on_the_guest": 0.01}, "atoms_within_3.6_Å_of_the_guest_xyz": "O 0.82 0.86 -1.23; O -0.66 -1.31 -1.20; O -1.80 0.74 0.13; O 0.11 1.44 1.35; O 0.62 -1.19 1.55; Si -1.47 1.99 1.24; Si -1.13 -0.65 -2.80; Si 1.56 1.96 2.04; Si -1.31 -2.85 -0.85; Si 1.63 1.77 -2.29; Si -3.02 0.94 -1.06; O -0.93 -3.15 0.68; Si 0.10 -2.82 1.84; O -2.40 0.27 -2.37; Si 1.31 -0.69 3.12; O 2.12 0.63 2.77; O 2.56 2.33 0.87"}}}, "+3": {"mean_from_its_crystal_eV": {"r²SCAN": 3.77, "r²SCAN+rVV10": 3.51, "PBEsol": 3.69}, "mean_from_the_free_atom_eV": {"r²SCAN": 0.18, "r²SCAN+rVV10": -0.22, "PBEsol": -0.12, "HSE06": -0.39, "DD-PBE0": -1.41}, "r²SCAN_lowest_sites": {"cell 1": {"from_its_crystal_eV": 4.08, "the_same_in_VASP_6.6.1_eV": 4.21, "charge_correction_in_that_eV": 3.49, "film's_bonds_changed": {"broken": {"Si–O": 1}, "made": {"Si–O": 1}}, "neighbours_Å": "O 1.68, O 1.83, O 1.93, O 1.98", "guest's_Bader_charge_e": 2.6, "cell's_moment_μB": 0, "lowest_empty_level": {"over_the_film's_valence_edge_eV": 2.33, "share_on_the_guest": 0.4}, "atoms_within_3.6_Å_of_the_guest_xyz": "O -0.77 -1.38 -0.58; O 1.82 -0.12 0.16; O -0.28 1.36 -1.33; O 0.26 -0.34 1.94; Si 1.93 -0.61 1.78; O 1.76 0.09 -2.31; Si 0.45 0.83 -2.90; Si 2.87 0.33 -1.15; O 0.00 3.12 0.40; Si -0.98 -2.87 -1.11; Si -0.77 3.00 -1.00; O -2.20 -0.32 2.44; Si -0.86 -0.39 3.30; O -0.73 -0.10 -3.44"}, "cell 2": {"from_its_crystal_eV": 3.31, "charge_correction_in_that_eV": 3.56, "film's_bonds_changed": {"broken": {"Si–O": 1}, "made": {"Si–O": 1}}, "neighbours_Å": "O 1.68, O 1.84, O 1.85, O 1.90", "guest's_Bader_charge_e": 2.6, "cell's_moment_μB": 0, "atoms_within_3.6_Å_of_the_guest_xyz": "O -1.24 -0.14 1.12; O 0.02 -1.70 -0.71; O 0.07 1.14 -1.46; O 1.87 0.31 -0.13; Si 1.75 1.45 -1.39; O -1.80 -0.49 -1.99; Si -1.49 -1.99 -1.47; Si -0.85 0.53 -2.83; O -0.14 2.39 1.88; Si 1.48 -2.49 -1.12; Si -1.81 -0.64 2.53; Si 3.13 -0.78 0.43; O 2.46 -2.22 0.12; O 1.05 0.41 3.20; O -2.48 -2.37 -0.29; O 2.00 -1.63 -2.35"}, "cell 3": {"from_its_crystal_eV": 3.79, "charge_correction_in_that_eV": 3.61, "film's_bonds_changed": {"broken": {"Si–O": 1}, "made": {"Si–O": 1}}, "neighbours_Å": "O 1.70, O 1.81, O 1.85, O 1.91", "guest's_Bader_charge_e": 2.6, "cell's_moment_μB": 0, "atoms_within_3.6_Å_of_the_guest_xyz": "O -1.08 1.19 0.56; O 1.72 0.55 -0.10; O -0.05 -1.49 1.10; O 0.08 -0.83 -1.71; O -2.04 -1.47 -0.53; Si -1.58 -1.11 -2.04; Si -1.58 -2.23 0.81; Si 2.85 -0.72 -0.52; O 2.16 -2.09 -0.03; Si 2.00 2.21 -0.62; Si 1.42 -2.37 1.38; O 0.66 3.05 -0.34; O -2.32 0.27 -2.31; Si -2.03 2.22 1.33; O -0.36 1.88 -2.77; Si 1.38 -1.13 -2.90; O 2.76 -0.84 -2.11"}, "cell 4": {"from_its_crystal_eV": 3.9, "charge_correction_in_that_eV": 3.41, "film's_bonds_changed": {"broken": {"Si–O": 1}, "made": {"Si–O": 1}}, "neighbours_Å": "O 1.75, O 1.88, O 1.89, O 1.91, O 1.98", "guest's_Bader_charge_e": 2.6, "cell's_moment_μB": 0, "atoms_within_3.6_Å_of_the_guest_xyz": "O 1.09 -1.04 0.90; O -1.25 -1.09 0.88; O 0.65 1.75 0.30; O -1.30 0.75 -1.18; O 0.87 0.06 -1.78; Si 0.03 -2.01 1.63; Si -0.30 1.02 -2.52; O 2.95 0.40 -0.34; Si 2.40 1.81 0.23; Si 2.53 -0.18 -1.78; Si -2.81 -0.72 1.38; Si -0.34 3.16 0.57; Si -2.89 0.14 -1.44; O -1.91 2.83 0.41; O -3.47 -0.12 0.03; O -2.54 0.40 2.49; O -2.50 -1.17 -2.30"}}}}, "notes_on_the_results": {"doubts": ["At charge +2 in cell 2, in r²SCAN, r²SCAN+rVV10, PBEsol, HSE06 and DD-PBE0, much of the spin lies in the film, away from the guest.", "At charge +2 in cell 3, in r²SCAN, r²SCAN+rVV10, PBEsol, HSE06 and DD-PBE0, much of the spin lies in the film, away from the guest."]}, "run_times": ["relaxations with a learned potential, and not DFT, 32 runs (109 atoms): 5 to 35 s each on one shared H100.", "relaxations at each charge, in r²SCAN at the searches' cutoff, in our DFT code, 4 runs (109 atoms): 704 to 1,114 s each on 8 vCPUs (AMD EPYC).", "relaxations at each charge, in r²SCAN at the searches' cutoff, in our DFT code, 8 runs (109 atoms): 42 to 655 s each on 4 vCPUs (AMD EPYC).", "single points in r²SCAN, then r²SCAN+rVV10, then PBEsol, with the search for lower states, in our DFT code, 20 runs (108 to 109 atoms): 39 to 216 s each on 8 vCPUs (AMD EPYC, Intel Xeon).", "single points in HSE06, then DD-PBE0, with the search for lower states, in our DFT code, 20 runs (108 to 109 atoms): 13 to 29 s each on one H200.", "relaxations of the film with the guest taken out, in r²SCAN at the searches' cutoff, in our DFT code, 4 runs (108 atoms): 421 to 732 s each on 4 vCPUs (AMD EPYC).", "single points in r²SCAN, with the search for lower states, in our DFT code (108 atoms): 37 s on 8 vCPUs (AMD EPYC).", "the free atom in r²SCAN, in our DFT code (1 atoms): 227 s on 8 vCPUs (AMD EPYC).", "the free atom in r²SCAN+rVV10, in our DFT code (1 atoms): 298 s on 8 vCPUs (AMD EPYC).", "the free atom in PBEsol, in our DFT code (1 atoms): 52 s on 8 vCPUs (AMD EPYC).", "the free atom in HSE06, in our DFT code (1 atoms): 107 s on 8 vCPUs (AMD EPYC).", "the free atom in DD-PBE0, in our DFT code (1 atoms): 119 s on 8 vCPUs (AMD EPYC).", "the guest's own crystal, relaxed in r²SCAN, in our DFT code (1 atoms): 9 s on 8 vCPUs (AMD EPYC).", "the guest's own crystal, relaxed in r²SCAN+rVV10, in our DFT code (1 atoms): 8 s on 8 vCPUs (AMD EPYC).", "the guest's own crystal, relaxed in PBEsol, in our DFT code (1 atoms): 6 s on 8 vCPUs (AMD EPYC)."]}